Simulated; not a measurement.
{"formula": "Cr4InAlC2", "space_group": "P-6m2", "property": "optical response and colour of a metal", "method": {"name": "r²SCAN", "program": "dft", "known_error": "In our tests on 21 metals, its reflectance near 633 nm missed the measured one by 4 percentage points in the median, but by 19 to 28 in copper, TiN and AuAl₂, and in an earlier test by 38 in VN."}, "notes": ["The spectrum is that of independent particles, without local fields or spin–orbit coupling. The free electrons' damping isn't calculated, but taken as 0.1 eV. The transitions between bands are smeared by 0.1 eV, and their lifetimes, which would smooth peaks and dips, are left out.", "A reflectance is a flat surface's at normal incidence, and the colour is that of its mirror reflection in daylight. They and ε are means over polarisations. The film is free-standing and has that mean ε, and the sunlight is AM1.5G. The sphere is far smaller than the wavelength, and a value for a range is a mean over photon energy. The dip is the lowest clear local minimum from 390 to 750 nm, and its place is only rough.", "These are the figures of the magnetic order that is given, and can change much with that order. The plasma energy and colour can be far off if the moments are false.", "The lowest plasmon is taken as the first energy at which ε₁ rises through zero with an ε₂ under 2, or under 5 if that zero is sharp. The strongest peak of energy loss can lie far higher. Over 8 eV ε₁ often grazes zero, so the plasmon can be many eV wide, and another zero could have counted. Its energy hasn't been tested against measurement.", "The remaining notes are on the crystal's structure and ground state.", "r²SCAN puts the magnetic metals Cr, Fe and Co too low in energy beside many of their compounds, so one that has been made can seem unstable, most of all where that element is among its competing phases.", "r²SCAN can give a metal moments that are too large, or that the real one lacks, and can choose the wrong order."], "values": {"unscreened_plasma_energy_of_free_electrons_eV": 2.32, "least_unscreened_plasma_energy_over_polarisations_eV": 1.0, "polarisation_of_plasmon_and_onset": "across c", "lowest_plasmon_eV": 13.03, "interband_onset_eV": null, "reflectance_percent": {"450 nm": 43, "550 nm": 51, "633 nm": 53, "650 nm": 52}, "permittivity_at_633_nm": {"ε1": 6.8, "ε2": 24}, "dip_in_reflectance": {"wavelength_nm": 450, "reflectance_percent": 43}, "interband_ε2": {"0.5 eV": 27, "0.75 eV": 34, "1 eV": 37, "1.25 eV": 32, "1.5 eV": 25, "2 eV": 24, "3 eV": 16, "5 eV": 13}, "colour_CIELAB": {"L*": 77, "a*": 0, "b*": 8, "C*": 8}, "sunlight_absorbed_by_an_opaque_piece_percent": 47, "daylight_through_a_10_nm_film_percent": 23, "width_of_hyperbolic_range_eV": 0.0, "absorption_of_a_small_sphere_in_water_um2_per_um3": {"400 to 700 nm": 13, "700 to 1350 nm": 4.7}, "mean_interband_ε2_from_800_to_2500_nm": 32}, "structure": {"cell": {"a": 3.004, "c": 12.96}, "sites": [["Cr", "2g", 0, 0, 0.3365], ["Cr", "2h", "1/3", "2/3", 0.1793], ["In", "1a", 0, 0, 0], ["Al", "1d", "1/3", "2/3", 0.5], ["C", "2i", "2/3", "1/3", 0.2571]], "relaxed_in": "r²SCAN", "starting_structure": "a calculated one from the Open Quantum Materials Database"}, "ground_state": {"method": "r²SCAN", "program": "dft", "energy_above_hull_meV_per_atom": 30, "magnetic_order": "ferrimagnetic"}, "notes_on_the_results": {"notes": ["The free electrons' plasma energy is 2.32 eV (2.8 across c and 1.0 along c). The plasmon is given for light polarised across c, where the crystal conducts best. That polarisation's ε₁ first rises through zero at 0.46 eV, but with an ε₂ of 32 that is too damped to count as a plasmon. The lowest zero that is sharp, or has little loss, is the plasmon at 13.03 eV.", "Up to 8 eV, the mean ε₂ of the transitions between bands has local peaks of 39 at 0.9 eV, 18 at 4.7 eV and 10 at 6.3 eV. For light polarised across c, the ε₂ of the transitions between bands is already over 1 at 0.3 eV, the lowest energy that is looked at, so no onset is given. A clear window, in which it stays under 1 just above the plasmon, is looked for only where the plasmon lies under 5 eV.", "At 633 nm, depending on the polarisation, it reflects 54% across c and 50% along c, a contrast of 4 points.", "Between 0.5 and 5 eV, a small sphere of it in water absorbs with its most prominent peak at 4.04 eV, where its cross-section for each volume is 31 μm² per μm³ and ε is 1.6 + 9.6i for the polarisation that absorbs most. By 5 eV that cross-section has risen further, to 42. The sphere's plasmon needs ε₁ near −3.5 and a small ε₂.", "From 0.3 eV, the lowest energy that is looked at, to 0.45 eV, ε₁ is negative for one polarisation and positive for another, and that is the widest of several such stretches. But to count as hyperbolic it has to be larger in size than ε₂ in both, and no such range is 0.05 eV wide. Within that stretch it comes nearest at 0.30 eV, where ε is −50 + 65i across c and 44 + 31i along c."]}, "run_times": {"this_property": ["r²SCAN single point with independent-particle optics (8 atoms, 1,156 k-points, 95 bands, k·p interpolation between the k-points, spin-polarised): 1.8 min on 4 vCPUs (AMD EPYC)."]}}